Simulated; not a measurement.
{"formula": "Hf6FeCo5", "space_group": "Immm", "property": "relaxed structure and formation energy", "method": {"name": "r²SCAN", "program": "dft", "known_error": "On magnetic metals in our tests, it missed measured formation enthalpies by 0.08 eV per atom and volumes by 2% on average. Its competing phases and elements may have used any of our builds. Put on one zero, their energies agreed within 0.13 meV per atom in nine of ten, but about one magnetic run in fifty ended in another state."}, "notes": ["A learned potential took the relaxation's first steps, and DFT finished it. No distortion of lower symmetry was looked for, except any that an order of spins or orbitals brings, so the crystal may be unstable against one.", "The values with spin–orbit coupling rest on a further run, with no atom moved and the spins started along c. All the others leave it out.", "The hull is built from a list of measured and predicted phases of these elements, in the same method. Most of those were relaxed by a learned potential and then loosely by DFT, which in a few left the potential's cell as it was.", "In our tests the cohesive energies of 22 transition metals missed by 0.4 eV per atom on average, and a compound carries its elements' errors in proportion.", "The states at the Fermi level are averaged over about 0.1 eV.", "A label such as Hf1 counts that element's sites, in the structure's order.", "The formation energy is relative to hcp Hf, ferromagnetic bcc Fe and ferromagnetic fcc Co (lower in r²SCAN than its usual form).", "Our list of phases has no other structure of this formula, so none was compared.", "r²SCAN puts the magnetic metals Cr, Fe and Co too low in energy beside many of their compounds, so one that has been made can seem unstable, most of all where that element is among its competing phases. In our tests, the formation energies of CoSb, Co₂P, Zr₂Co, HfCo₂, FeGe, FeSi and Cr₃Si lay about 0.1 to 0.2 eV per atom above measured ones, but those of Pt's alloys with Cr or Fe (CrPt₃, FePt, FePt₃ and Fe₃Pt) lay about as far below.", "r²SCAN can give a metal moments that are too large, or that the real one lacks, and can choose the wrong order."], "values": {"formation_energy_eV_per_atom": -0.372, "energy_above_hull_meV_per_atom": 3, "cohesive_energy_eV_per_atom": 5.91, "band_gap_eV": 0.0, "states_at_fermi_level_per_eV_per_atom": 0.39, "unenhanced_sommerfeld_coefficient_mJ_per_K2_per_mol_of_atoms": 0.92, "density_g_per_cm3": 12.4, "volume_Å3_per_atom": 15.86, "magnetic_order": "ferromagnetic", "kind_of_order_is_decided_in_this_method": true, "net_moment_μB_per_formula_unit": 5.09, "formation_energy_with_spin_orbit_eV_per_atom": -0.382, "band_gap_with_spin_orbit_eV": 0.0, "states_at_fermi_level_with_spin_orbit_per_eV_per_atom": 0.38, "dimensions_of_bonding": 3, "is_polar": false, "nearest_neighbours_Å": {"Hf–Co": 2.73, "Hf–Fe": 2.73}, "neighbours": {"Hf1": "2 Fe at 2.73 Å, 6 Co (2 at 2.74 and 4 at 2.75 Å) and 6 Hf (1 at 3.14, 4 at 3.16 and 1 at 3.19 Å)", "Hf2": "1 Fe at 2.73 Å, 7 Co (1 at 2.73, 2 at 2.74 and 4 at 2.75 Å) and 6 Hf at 3.15 to 3.19 Å", "Fe": "8 Hf at 2.73 Å and 6 Co (2 at 3.16 and 4 at 3.17 Å)", "Co1": "8 Hf (4 at 2.73 and 4 at 2.75 Å), 4 Co at 3.16 Å and 2 Fe at 3.16 Å", "Co2": "8 Hf (6 at 2.74 and 2 at 2.75 Å), 4 Co at 3.16 Å and 2 Fe at 3.17 Å", "Co3": "8 Hf at 2.75 Å and 6 Co at 3.16 Å"}, "lowest_mixture_of_other_formulas": [{"formula": "HfCo", "space_group": "Pm-3m", "share_of_atoms": 0.833, "formation_energy_eV_per_atom": -0.412, "structure_is_from": "the Materials Project"}, {"formula": "HfFe2", "space_group": "Fd-3m", "share_of_atoms": 0.125, "formation_energy_eV_per_atom": -0.256, "structure_is_from": "the Materials Project"}, {"formula": "Hf", "share_of_atoms": 0.042}], "energy_above_that_mixture_meV_per_atom": 3}, "structure": {"cell": {"a": 4.477, "b": 6.329, "c": 13.432}, "sites": [["Hf", "4g", 0, 0.2479, 0], ["Hf", "8l", 0, 0.2512, 0.3344], ["Fe", "2b", 0, 0.5, 0.5], ["Co", "2c", 0.5, 0.5, 0], ["Co", "4i", 0, 0, 0.1671], ["Co", "4j", 0.5, 0, 0.3337]], "relaxed_in": "r²SCAN", "before_relaxation": {"source": "a calculated one from the Alexandria database", "space_group": "Immm", "cell": {"a": 4.444, "b": 6.358, "c": 13.347}, "sites": [["Hf", "4g", 0, 0.2482, 0], ["Hf", "8l", 0, 0.2509, 0.3338], ["Fe", "2b", 0, 0.5, 0.5], ["Co", "2c", 0.5, 0.5, 0], ["Co", "4i", 0, 0, 0.1667], ["Co", "4j", 0.5, 0, 0.333]]}}, "notes_on_the_results": {"notes": ["The relaxed crystal is itself among the listed phases, one from Alexandria."]}, "run_times": {"relaxation_and_ground_state": ["The learned potential PET-OMat, first guess at the structure, which DFT may not use (12 atoms): 8 s on 4 vCPUs (Intel Xeon).", "r²SCAN single point, 17 runs (12 atoms): from 20 s (48 k-points, spin-polarised) to 2.5 min (200 k-points, spin-polarised, light settings) on 4 vCPUs (Intel Xeon), summing to 21 min.", "r²SCAN single point, 27 runs (spin-polarised): from 7 s (12 atoms, 240 k-points, light settings) to 5.8 min (24 atoms, 120 k-points, light settings) on 16 vCPUs, summing to 31 min.", "r²SCAN relaxation, 7 runs (spin-polarised): from 29 s (12 atoms, 192 k-points, 5 steps) to 5.7 min (24 atoms, 252 k-points, 4 steps) on 16 vCPUs, summing to 18 min.", "r²SCAN single point (12 atoms, 144 k-points, spin-polarised, light settings): 1.7 min on 4 vCPUs (Intel Xeon).", "r²SCAN single point with band energies (12 atoms, 480 k-points, bands at 220 k-points, spin-polarised): 71 s on 16 vCPUs (Intel Xeon).", "r²SCAN single point with density of states (12 atoms, 135 k-points, 1,080-point k-mesh for the density of states, spin-polarised): 18 s on 16 vCPUs (AMD EPYC).", "r²SCAN+SOC single point with density of states (12 atoms, 135 k-points, 1,080-point k-mesh for the density of states): 2.7 min on 16 vCPUs (Intel Xeon).", "Together these used 16 vCPU-hours."]}}